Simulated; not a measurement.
{"formula": "CaZnGe2O6", "space_group": "C2/c", "property": "point defect", "of": {"defect": "V on Zn's site"}, "method": {"name": "r²SCAN supercell at one k-point, searched from several starting structures in PBEsol, relaxed in VASP, given its energies by single points in our DFT code, corrected for its size, and set against HSE06's band edges", "program": "VASP 6.6.1 for the supercells' structures, with our DFT code for their energies, our DFT code for the band edges and the permittivity, and pydefect 0.10.1 for the correction", "known_error": "Twenty-nine levels of Ti to Cu, nearly all in tetrahedral semiconductors, were 0.2 eV from measured ones on average, but both in gaps of over 3.5 eV were 0.8 too high; formation energies were 0.5 eV off for Schottky and Frenkel pairs, nearly all in halides, and a like calculation of neutral oxygen vacancies was 0.8 eV off. All those tests but the oxygen vacancies' had VASP's energies for the supercells, and not our DFT code's. The cells weren't relaxed again in our DFT code, which would usually change the energies only slightly. A capture's relaxation and emission peak are more sensitive to that."}, "notes": ["Charges from +3 to −1 were calculated, in a supercell of 80 atoms whose images lie 10.2 Å apart. There, at one mean-value k-point, away from Γ, VASP relaxed 26 defect structures with PBEsol, and then, with r²SCAN, the best at each charge that the defect held. A relaxation stops, often at its first step in the second functional, once it is predicted to gain under 4 meV more in the first or 8 meV in the second, and that gain is counted. One that runs out of steps may have up to 50 meV left. The size correction (after Kumagai and Oba) uses a static permittivity of 9.9 to 10.4 by axis.", "The remaining notes are on the crystal's structure and ground state.", "The gap in r²SCAN is typically 20 to 30% too narrow, by our tests."], "caution": "Some of these results are doubtful; see the notes after them.", "values": {"host_band_gap_eV": 4.5, "stable_charges": [3, 2, 1, 0], "further_charges_may_be_stable": true, "transition_levels": [{"charges": "+3/+2", "above_valence_band_eV": 0.74, "below_conduction_band_eV": 3.76}, {"charges": "+2/+1", "above_valence_band_eV": 1.92, "below_conduction_band_eV": 2.58}, {"charges": "+1/0", "above_valence_band_eV": 3.85, "below_conduction_band_eV": 0.66}], "formation_energy_with_fermi_level_at_valence_band_top_eV": {"+3": -5.41, "+2": -4.67, "+1": -2.75, "0": 1.1, "-1": 6.38}, "formation_energy_with_fermi_level_in_mid_gap_eV": -0.5, "growth_for_these_energies": {"favours_the_defect": "most", "chemical_potentials_from_elements_at_0_K_eV": {"V": -2.92, "Zn": -0.54}, "in_equilibrium_with": ["the phases into which the crystal would decompose, in its place", "elemental Ge", "solid CaGe₂O₅ from the Materials Project", "solid CaGeO₃ from the Materials Project", "solid Zn₂GeO₄ from Alexandria", "solid Ca₃Ge₃V₂O₁₂ from the Materials Project"]}, "unpaired_electrons": {"+3": 0, "+2": 1, "+1": 2, "0": 3}, "capture_of_a_carrier": {"charge_before": 2, "captures": "electron", "zero_phonon_line_eV": 2.58, "relaxation_energy_eV": 0.88, "mean_phonon_energy_meV": 82, "huang_rhys_factor": 10.8, "classical_barrier_to_nonradiative_capture_eV": 0.82, "emission_peak_if_radiative_eV": 1.7, "emission_width_at_300_K_eV": 0.66}}, "structure": {"cell": {"a": 10.173, "b": 8.958, "c": 5.434, "beta": 105.26}, "sites": [["Ca", "4e", 0, 0.1956, 0.25], ["Zn", "4e", 0, 0.5916, 0.25], ["Ge", "8f", 0.2157, 0.0986, 0.7732], ["O", "8f", 0.1085, 0.4076, 0.1343], ["O", "8f", 0.1372, 0.2631, 0.6564], ["O", "8f", 0.1413, 0.0294, 0.0153]], "relaxed_in": "r²SCAN", "starting_structure": "a measured one from the Crystallography Open Database"}, "ground_state": {"method": "r²SCAN", "program": "our DFT code", "energy_above_hull_meV_per_atom": 10, "magnetic_order": "none"}, "notes_on_the_results": {"notes": ["Aligned by the mean electrostatic potential, HSE06's valence-band top lies 0.88 eV below r²SCAN's, and its conduction-band bottom 0.34 eV above r²SCAN's, whose gap is 3.28 eV with the supercell's settings. Unless it is said below, a deep level stays put while those edges move, so its depth changes by that edge's shift.", "The formation energies and levels are from single points in our DFT code with r²SCAN, at the same k-point, on the structures that VASP relaxed: the perfect cell's and the defect's at charges of +3, +2, +1, 0 and −1. The elements' energies are our DFT code's too, as the chemical potentials are. The structures, the spins, the orbitals that decide which states count and the relaxation that follows a capture are VASP's. So are r²SCAN's own gap and band edges above.", "At a charge of +3, it has 6 O at 1.81 to 2.00 Å, where Zn had 6 O at 2.07 to 2.17 Å. At a charge of +2, with one unpaired electron and 93% of the atoms' spin on one V, it has 6 O at 1.87 to 2.04 Å, where Zn had 6 O at 2.07 to 2.17 Å. At a charge of +1, with two unpaired electrons and 95% of the atoms' spin on one V, it has 6 O at 1.95 to 2.07 Å, where Zn had 6 O at 2.07 to 2.17 Å. At a charge of 0, with three unpaired electrons and 94% of the atoms' spin on one V, it has 6 O at 2.09 to 2.14 Å, where Zn had 6 O at 2.07 to 2.17 Å.", "These energies put the crystal 10 meV per atom above its competing phases of other formulas, which is within the functional's error, so it is taken as level with them, which narrows the chemical potentials' range or fixes them.", "At a charge of +2 the defect can capture an electron from the conduction-band bottom, which frees 2.58 eV. The atoms then move, by 1.4 amu^½ Å in mass-weighted distance, and give 0.88 eV to phonons, so the emission peaks at 1.70 eV. Of that relaxation, 0.36 eV is the correction for the cell's size, mostly for the ions' polarisation beyond it. The motion and its forces are only those within the cell. By the forces that set off that motion, the phonons' mean energy is 82 meV, and so the Huang–Rhys factor is 11. That makes the band 0.63 eV wide at half its height in the cold, and 0.66 eV at 300 K. The two states' parabolas cross 0.82 eV up, which is the classical barrier to capture without light. Any error in HSE06's gap passes into these energies. Stiff modes rule the phonons' mean energy, so the Huang–Rhys factor is a lower bound. This isn't the light of a transition within V's own d or f shells, which wasn't calculated. In our tests in GaN, this method's emission peaks were 0.15 to 0.9 eV too low.", "At a charge of +1 at least one starting structure didn't settle, or rearranged the whole cell, and is left out. Where V has a partly filled d or f shell, its levels are less sure, since r²SCAN misplaces such a shell. At a charge of −1 a state with two unpaired electrons lay lowest in PBEsol, but had some of its charge in a band. So the one that was kept, with four unpaired electrons, may be an excited state, and that charge more stable than it seems.", "O₂ is taken as no richer than at 1000 K and 1 bar, and all else is at 0 K. With the Fermi level less than 2.75 eV above the valence-band top its energy is below zero, so it would form until it had pushed the Fermi level back.", "At a charge of −1, where it isn't stable, the last carriers may be the band's own, which only so small a cell holds near the defect. The size correction reaches 1.8 eV, so the energy at a charge of +3 is less sure. The level (+3/+2) lies inside r²SCAN's own valence band, and would leave the gap if it moved with that edge to HSE06's. Only the nearest neighbours are listed, so longer bonds may be left out. HSE06 often makes so wide a gap too narrow, by a few tenths of an eV or, in the widest, by over 2 eV, so levels may lie further from one edge or both than is given, and one just inside the true gap may be missed. The edges' error also passes into the formation energies of charged states, and of those with a shallow or localised carrier."]}, "run_times": {"this_property": ["Our DFT code, r²SCAN single point, 7 runs: from 20 s (20 atoms, 45 k-points) to 2.8 min (80 atoms, 1 k-point, spin-polarised, charged cell) on 4 vCPUs (Intel Xeon), summing to 9.7 min.", "Our DFT code, HSE06 single point with band energies (20 atoms, 30 k-points, bands at 1 k-point): 74 s on 16 vCPUs (Intel Xeon).", "Our DFT code, r²SCAN single point with band energies (20 atoms, 90 k-points, bands at 4 k-points): 11 s on 4 vCPUs (AMD EPYC).", "Our DFT code, r²SCAN DFPT Γ-point phonons, permittivity and Born charges with their ground state (20 atoms, 45 k-points, further k-points of its own for the field's response): 44 s on 16 vCPUs (AMD EPYC).", "pydefect, finite-size charge corrections, 28 runs: 1 to 3 s each on 4 vCPUs, summing to 58 s.", "Its runs, timed or not, include those on the perfect crystal, and any on an element, but not those behind its hull of competing phases."]}}